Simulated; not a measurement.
{"formula": "AgRhF6", "space_group": "P-1", "property": "surface energy and band edges", "of": {"face": "(0 1 0)", "termination": "F, with 2 F at 1.02 Å beneath it as cut"}, "method": {"name": "r²SCAN on a slab, with HSE06 for the band edges that are marked so", "program": "dft", "known_error": "Magnets with a gap are untested, and on ten faces of other crystals ionisation energies were on average 0.8 eV too low in r²SCAN and 0.4 eV off in HSE06, and up to 1.7 and 1.1 too low."}, "notes": ["The slab was started in the crystal's magnetic order, and no other was tried at the face.", "The moments are sizes, for each element's outermost atoms, however deep those lie. Each is within a sphere whose radius is about 0.4 of its atom's shortest bond, so a change in that bond at the face changes the value by that alone.", "The cut breaks 7.2 Ag–F (2.40 Å) bonds per nm², for the two new faces together.", "The slab's atoms weren't shaken in DFT, so any distortion that orders the orbitals at the face may have been missed. In our tests with a U on six faces whose ions have a choice of orbitals, shaking lowered two surface energies, by 12 and 23%.", "The slab is bare and stoichiometric. A learned potential (PET-OMat) chose its cut and starting positions, from which r²SCAN relaxed it, with its middle held. A reconstruction may have been missed.", "The remaining notes are on the crystal's structure and ground state.", "r²SCAN can choose the wrong magnetic order, or give one to a crystal that really has none."], "caution": "The crystal's structure or ground state is in some doubt; see the notes after the results.", "values": {"surface_energy_J_per_m2": 0.17, "ionisation_energy_eV": 8.1, "electron_affinity_eV": 7.98, "ionisation_energy_hse06_eV": 9.35, "electron_affinity_hse06_eV": 7.81, "gap_at_face_eV": 0.11, "tensile_surface_stress_averaged_over_directions_N_per_m": 0.4, "outer_atoms_move_out_from_slab_middle_A": {"F": 0.01}, "moment_within_spheres_of_topmost_atoms_μB": {"Rh": 0.71, "Ag": 0.42}, "their_moment_within_spheres_in_the_crystal_μB": {"Rh": 0.69, "Ag": 0.47}}, "structure": {"cell": {"a": 4.984, "b": 5.033, "c": 5.552, "alpha": 113.66, "beta": 91.42, "gamma": 118.77}, "sites": [["Ag", "1a", 0, 0, 0], ["Rh", "1f", 0.5, 0, 0.5], ["F", "2i", 0.1223, 0.5743, 0.2773], ["F", "2i", 0.2676, 0.1524, 0.7212], ["F", "2i", 0.4355, 0.173, 0.2643]], "relaxed_in": "r²SCAN", "starting_structure": "a calculated one from the Materials Cloud three-dimensional crystals database, as copied in the data set Massive Atomic Diversity", "slab": {"atoms": 48, "thickness_A": 23.3, "surface_cell": {"a": 4.98, "b": 5.55, "gamma": 88.6}}}, "ground_state": {"method": "r²SCAN", "program": "dft", "energy_above_hull_meV_per_atom": 0, "magnetic_order": "ferromagnetic"}, "notes_on_the_results": {"notes": ["The remaining notes are on the crystal's structure and ground state.", "The crystal's relaxation began in space group R-3 with 8 atoms in the primitive cell, and didn't keep that symmetry.", "Without a U, the gap in r²SCAN of a compound with moments on an open d shell can be several times too narrow.", "The ground state leaves out spin–orbit coupling, which is strong on Rh, and can change or remove the moments, and with them the order and any gap."]}, "run_times": {"this_property": ["The learned potential PET-OMat, first guess at the structure, which DFT may not use (16 atoms): 8 s on 4 vCPUs (Intel Xeon).", "The learned potential PET-OMat, screening and relaxations of candidate slabs, 5 runs: from 7 s (at most 96 atoms) to 5.8 min (at most 96 atoms, 13 faces) on 16 vCPUs (Intel Xeon), summing to 13 min.", "r²SCAN relaxation in a fixed cell, 8 runs (spin-polarised, cell with vacuum): from 51 s (32 atoms, 20 k-points, 6 steps) to 21 min (160 atoms, 15 k-points, 7 steps) on 16 vCPUs (AMD EPYC), summing to 45 min.", "r²SCAN single point, 12 runs (spin-polarised): from 26 s (32 atoms, 12 k-points, cell with vacuum) to 5.5 min (80 atoms, 56 k-points, cell with vacuum) on 16 vCPUs (AMD EPYC), summing to 26 min.", "r²SCAN single point (160 atoms, 32 k-points, spin-polarised, cell with vacuum): 17 min on 32 vCPUs (Intel Xeon).", "HSE06 single point with band energies (8 atoms, 80 k-points, bands at 7 k-points, spin-polarised): 36 s on 16 vCPUs (AMD EPYC).", "r²SCAN single point with band energies, 2 runs (8 atoms, bands at 1 k-point, spin-polarised): 13 s (80 k-points) and 22 s (180 k-points) on 4 vCPUs (AMD EPYC).", "r²SCAN single point with band energies (160 atoms, 32 k-points, bands at 17 k-points, spin-polarised, cell with vacuum): 11 min on 32 vCPUs (AMD EPYC).", "r²SCAN single point with band energies (48 atoms, 36 k-points, bands at 38 k-points, spin-polarised, cell with vacuum): 2.3 min on 16 vCPUs (AMD EPYC).", "HSE06 single point, 2 runs (spin-polarised, cell with vacuum): 37 min (32 atoms, 12 k-points) and 99 min (48 atoms, 9 k-points) on 16 vCPUs.", "HSE06 single point, with its SCF unconverged (112 atoms, 6 k-points, spin-polarised, cell with vacuum): 64 min on 32 vCPUs (Intel Xeon).", "HSE06 single point, out of memory (112 atoms, 6 k-points, spin-polarised, cell with vacuum): 84 s on 16 vCPUs (AMD EPYC).", "Together these used 109 vCPU-hours.", "These runs were for 3 cuts of its faces together."]}}